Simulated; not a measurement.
{"formula": "Na2NbO2(AsO4)", "space_group": "C2/c", "property": "effective masses", "method": {"name": "r²SCAN without spin–orbit coupling or phonons, as the bare bands' conductivity masses, averaged over each edge's carriers at 300 K", "program": "The DFT code and BoltzTraP2 26.3.1", "known_error": "We have no test on bands as narrow as its holes', whose masses depend strongly on the functional, and whose real carriers often hop as small polarons, while in our tests the electrons' masses of 12 semiconductors were 8% off HSE06's."}, "notes": ["A carrier's mass is the harmonic mean over directions.", "The distance to the next band is the least at one k-point, among the states within 0.1 eV of the edge.", "Values are capped at 50 mₑ. A heavier mass is only rough, and the interpolation's noise can make it far too light.", "Coordinates of k are in the reciprocal axes of the conventional cell.", "The remaining notes are on the crystal's structure and ground state.", "In a wide-gap oxide of Ti, V, Nb, Ta, Mo or W, the gap in r²SCAN is typically 0 to 15% below the measured edge of absorption, by our tests."], "structure": {"cell": {"a": 14.528, "b": 10.821, "c": 7.299, "beta": 108.58}, "sites": [["Na", "4e", 0, 0.0068, 0.25], ["Na", "4e", 0, 0.456, 0.25], ["Na", "8f", 0.1414, 0.2107, 0.0614], ["Nb", "8f", 0.2104, 0.4989, 0.6124], ["As", "8f", 0.1281, 0.1887, 0.5472], ["O", "8f", 0.0167, 0.1426, 0.5283], ["O", "8f", 0.0991, 0.419, 0.0578], ["O", "8f", 0.1324, 0.3433, 0.5048], ["O", "8f", 0.1615, 0.1188, 0.3706], ["O", "8f", 0.2039, 0.1581, 0.7756], ["O", "8f", 0.2392, 0.4496, 0.8743]], "relaxed_in": "r²SCAN", "starting_structure": "a measured one from the Crystallography Open Database"}, "values": {"electron_mass_mₑ": 2.6, "electron_masses_by_direction_mₑ": {"along c": 0.93, "along b": 12, "normal to the bc plane": "over 50"}, "electron_density_of_states_mass_mₑ": 6.1, "effective_density_of_conduction_states_at_300_K_per_cm3": 3.8e+20, "conduction_bottom_at": "zone-boundary point k = (1, 0, 0)", "distance_to_the_next_conduction_band_eV": 0.0, "hole_mass_mₑ": 10, "hole_masses_by_direction_mₑ": {"at 7° from a": 5.9, "along b": 10, "at 7° from the normal to the ab plane": 32}, "hole_density_of_states_mass_mₑ": 12, "effective_density_of_valence_states_at_300_K_per_cm3": 1.1e+21, "valence_top_at": "zone-boundary point k = (0.5, 0.5, −0.5)", "distance_to_the_next_valence_band_eV": 0.0}, "ground_state": {"method": "r²SCAN", "program": "dft", "energy_above_hull_meV_per_atom": 0, "magnetic_order": "none"}, "notes_on_the_results": {"notes": ["Electrons, whose edge lies at the zone-boundary point k = (1, 0, 0): 0.93 mₑ along c, 12.0 along b and 270 normal to the bc plane, with a harmonic mean of 2.59. Their density-of-states mass, with all bands and valleys, is 6.11 mₑ. At the edge's own wavevector, the next band lies 0.11 eV higher. Among the states within 0.1 eV of the edge, that vertical distance falls to zero.", "The valence band comes within 0.02 eV of its top at the zone-boundary point k = (1, 0, 0) too."]}, "run_times": {"this_property": ["r²SCAN single point with band energies, 5 runs (40 atoms, 24 k-points): from 14 s (bands at 34 k-points) to 1.9 min (bands at 320 k-points) on 16 vCPUs (AMD EPYC), summing to 6.1 min.", "BoltzTraP2, band interpolation and Boltzmann transport (40 atoms, 13 bands, 483 irreducible k-points): 7 s on 4 vCPUs (Intel Xeon).", "Together these used 98 vCPU-minutes."]}}